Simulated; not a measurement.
{"formula": "La2ZnRuO6", "space_group": "R-3", "property": "magnetic ordering temperature, exchange couplings and magnons", "method": {"name": "r²SCAN fit to collinear orders' energies, with a classical Monte Carlo", "program": "The DFT code and UppASD 6.0.2", "known_error": "On insulators in our tests, it came within a quarter of the measured ordering temperature for 8 of 17, and was mostly too high."}, "notes": ["The couplings are from the energies of collinear orders, with the relaxed crystal held. 14 runs were made, in cells of up to 40 atoms. The k-meshes have 36 to 90 points.", "The magnons are from linear spin-wave theory without anisotropy.", "The Curie–Weiss temperature is much rougher than an ordering temperature, and can have the wrong sign where couplings compete.", "A coupling's neighbours are the number of such pairs that an atom of its first site has, on average.", "With the same couplings, quantum spins S would have mean-field and Curie–Weiss temperatures (S + 1)/S times as large as these classical ones.", "The remaining notes are on the crystal's structure and ground state.", "r²SCAN can choose the wrong magnetic order, or give one to a crystal that really has none."], "caution": "Some of these results are doubtful; see the notes after them.", "values": {"curie_temperature_K": 31, "mean_field_temperature_K": 40, "curie_weiss_temperature_K": 40, "model_keeps_the_order": true, "magnon_bandwidth_meV": 14, "spin_wave_stiffness_meV_Å2": 51, "exchange_stiffness_pJ_per_m": 0.33, "mean_spins_with_what_they_induce_μB": {"Ru": 2.0}, "chief_couplings": [{"pair": "Ru–Ru", "distance_Å": 5.49, "neighbours": 6, "J_meV": 1.01}, {"pair": "Ru–Ru", "distance_Å": 5.71, "neighbours": 6, "J_meV": 0.78}, {"pair": "Ru–Ru", "distance_Å": 7.92, "neighbours": 6, "J_meV": -0.08}]}, "structure": {"cell": {"a": 5.707, "c": 13.172}, "sites": [["La", "6c", 0, 0, 0.2519], ["Zn", "3a", 0, 0, 0], ["Ru", "3b", 0, 0, 0.5], ["O", "18f", 0.0057, 0.4224, 0.2482]], "relaxed_in": "r²SCAN", "starting_structure": "a calculated one from the Alexandria database"}, "ground_state": {"method": "r²SCAN", "program": "dft", "energy_above_hull_meV_per_atom": 11, "magnetic_order": "ferromagnetic"}, "notes_on_the_results": {"notes": ["They are fitted to E = −Σ J e·e over pairs of unit vectors, so a positive J favours parallel spins. There are 4 couplings, out to 9.4 Å, which take in those of longer bonds. Of the couplings, 1 is too small to tell from none, and taken as none. The fit misses the energies by 0.09 meV per spin, where those energies span 7.2 meV per spin. So large a misfit could hide weak couplings that matter, so the results are rough.", "All of one atom's couplings add up to: Ru +10.3 meV.", "In the model this order is stable against every small turn, so no spiral, canting or other order lies lower.", "The remaining notes are on the crystal's structure and ground state.", "Without a U, the gap in r²SCAN of a compound with moments on an open d shell can be several times too narrow.", "The ground state leaves out spin–orbit coupling, which is strong on Ru, and can change or remove the moments, and with them the order and any gap."]}, "run_times": {"this_property": ["r²SCAN single point, 14 runs (spin-polarised): from 7 s (20 atoms, 81 k-points) to 29 s (40 atoms, 36 k-points) on 16 vCPUs (AMD EPYC), summing to 3.9 min.", "UppASD, classical Heisenberg Monte Carlo temperature scan with the model's ground state and spin waves (1 spin and 9 couplings per cell, supercells of some thousands of spins): 37 s on 16 vCPUs (AMD EPYC).", "Together these used 73 vCPU-minutes."]}}